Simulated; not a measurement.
{"formula": "Ca8Cu2Au", "space_group": "Cm", "property": "orbital make-up of the electronic states", "method": {"name": "r²SCAN, with Löwdin's projections of the states", "program": "our DFT code", "known_error": "In our tests on 61 crystals, our DFT code and VASP agreed within 0.05 eV on a centre and 1 point on a share nine times in ten, but another choice of orbitals often changes a share by 10 to 60% of itself, and typically moves a centre by 0.1 eV, or by 0.3 for an early metal's d and 0.7 for a metal's p."}, "notes": ["Our DFT code projects the states on free atoms' orbitals, made orthogonal by Löwdin's method, and our own script averages over energy, so counts and shares are approximate.", "A shell's centre is the mean energy of the middle 80% of its filled states, over all its element's atoms, and its marks are the means around their 10% and 90% points. Its count includes its share of the bonds, so a formally empty shell has one too.", "Energies are from the Fermi level, and states are counted down to −12 eV. A shell may have gaps between its marks, so its centre is a mean and needn't be a level. Weight in a distant band can pull a mark far out, and the centre too.", "Densities of states are of both spins, and are converged to about 5%, except beside narrow peaks and in dips. Those at the Fermi level are averaged over about 0.1 eV, so beside a steep edge they take in its tail.", "The empty d shell of Ca is projected on for the shares, and not for the counts.", "The d shell of Ca is wide enough to take in part of the neighbours' states, so its weight at the Fermi level can be too high.", "These states are calculated without spin–orbit coupling, which would split Au 5d."], "caution": "Some of these results are doubtful; see the notes after them.", "values": {"filled_shells": {"Cu 3d": {"electrons_per_atom": 9.9, "centre_eV": -2.93, "lower_mark_eV": -3.1, "upper_mark_eV": -2.8}, "Au 5d": {"electrons_per_atom": 9.8, "centre_eV": -4.88, "lower_mark_eV": -5.0, "upper_mark_eV": -4.7}}, "states_at_the_fermi_level_per_eV_per_atom": 0.83, "mean_states_per_eV_per_atom_in_ranges_from_the_fermi_level": {"−1.5 to 0 eV": 0.52, "−0.3 to 0 eV": 0.71, "0 to 0.3 eV": 0.82, "0 to 1.5 eV": 1.08}, "shares_at_the_fermi_level_percent": {"Ca 3d": 57, "Cu 3d": 1, "the rest": 41}, "states_at_the_fermi_level_per_eV_per_atom_of_its_element": {"Ca 3d": 0.66, "Cu 3d": 0.05, "Au 5d": 0.04}}, "structure": {"cell": {"a": 8.835, "b": 13.129, "c": 6.468, "beta": 108.35}, "sites": [["Ca", "2a", 0, 0, 0], ["Ca", "2a", 0.2845, 0, 0.6214], ["Ca", "4b", 0.1342, 0.2899, 0.7936], ["Ca", "4b", 0.3467, 0.3689, 0.396], ["Ca", "4b", 0.4298, 0.1343, 0.1898], ["Cu", "4b", 0.1477, 0.1859, 0.3278], ["Au", "2a", 0.6399, 0, 1.0073]], "relaxed_in": "r²SCAN", "starting_structure": "a calculated one from the Alexandria database"}, "ground_state": {"method": "r²SCAN", "program": "our DFT code", "energy_above_hull_meV_per_atom": 96, "magnetic_order": "none"}, "notes_on_the_results": {"notes": ["Within 1.5 eV of the Fermi level the density of states, per eV and atom and averaged over about 0.1 eV, is highest (1.26) at +1.10 eV. Within 1.5 eV of the Fermi level it is lowest (0.37) at −1.25 eV.", "The rest of the states lies in shells that aren't named, such as most elements' outer s, or in no orbital, as between the atoms. At the Fermi level it is so large that the named shells are a poor description. Most metals' empty p shells aren't projected on, so their neighbours' counts and shares take in part of that weight."]}, "run_times": {"this_property": ["Our DFT code, r²SCAN single point with density of states, 2 runs (11 atoms, 150 k-points, 1,100-point k-mesh for the density of states): 2.4 to 2.5 min each on 16 vCPUs (Intel Xeon).", "Of these, the runs added for the analysis of the shells (methods run: r²SCAN) used 41 vCPU-minutes.", "Of these, the runs added for the analysis of the Fermi level (methods run: r²SCAN) used 38 vCPU-minutes.", "A calculation may also rest on runs that weren't added for it."]}}